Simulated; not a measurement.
{"formula": "Mg6Ir11B5", "space_group": "Pmm2", "property": "relaxed structure and formation energy", "method": {"name": "r²SCAN", "program": "our DFT code", "known_error": "On alloys and other crystals with few anions or none in our tests, it missed measured formation enthalpies by 0.05 eV per atom and volumes by 1.5% on average. Its competing phases and elements may have used any of our builds. Put on one zero, their energies agreed within 0.13 meV per atom in nine of ten, but about one magnetic run in fifty ended in another state."}, "notes": ["A learned potential took the relaxation's first steps, and DFT finished it. No distortion of lower symmetry was looked for, except any that an order of spins or orbitals brings, so the crystal may be unstable against one.", "The values with spin–orbit coupling rest on a further run, with no atom moved. All the others leave it out. In our tests on six compounds, our DFT code and VASP differed by 0.01 eV per atom on average in the coupling's effect on the formation energy.", "The hull is built from a list of measured and predicted phases of these elements, in the same method. Most of those were relaxed by a learned potential and then loosely by DFT, which in a few left the potential's cell as it was.", "In our tests the cohesive energies of 22 transition metals missed by 0.4 eV per atom on average, and a compound carries its elements' errors in proportion.", "The states at the Fermi level are averaged over about 0.1 eV.", "A label such as Mg1 counts that element's sites, in the structure's order.", "The formation energy is relative to hcp Mg, fcc Ir and α-rhombohedral B.", "Our list of phases has no other structure of this formula, so none was compared."], "structure": {"cell": {"a": 2.911, "b": 11.421, "c": 8.58}, "sites": [["Mg", "1a", 0, 0, 0], ["Mg", "1a", 0, 0, 0.3084], ["Mg", "1a", 0, 0, 0.6505], ["Mg", "1b", 0, 0.5, 0.1561], ["Mg", "2g", 0, 0.2994, 0.6513], ["Ir", "1d", 0.5, 0.5, 0.645], ["Ir", "2h", 0.5, 0.1463, 0.8276], ["Ir", "2h", 0.5, 0.1485, 0.4771], ["Ir", "2h", 0.5, 0.1915, 0.1542], ["Ir", "2h", 0.5, 0.3774, 0.9296], ["Ir", "2h", 0.5, 0.3822, 0.3817], ["B", "1b", 0, 0.5, 0.8243], ["B", "2g", 0, 0.2325, 0.9706], ["B", "2g", 0, 0.2474, 0.341]], "relaxed_in": "r²SCAN", "before_relaxation": {"source": "a guess, made by putting other elements into another crystal's structure, and relaxing or resizing it with learned potentials", "space_group": "Pmm2", "cell": {"a": 2.912, "b": 11.416, "c": 8.599}, "sites": [["Mg", "1a", 0, 0, 0], ["Mg", "1a", 0, 0, 0.3068], ["Mg", "1a", 0, 0, 0.6497], ["Mg", "1b", 0, 0.5, 0.1565], ["Mg", "2g", 0, 0.2992, 0.6498], ["Ir", "1d", 0.5, 0.5, 0.6417], ["Ir", "2h", 0.5, 0.1452, 0.8276], ["Ir", "2h", 0.5, 0.1476, 0.4748], ["Ir", "2h", 0.5, 0.1927, 0.1529], ["Ir", "2h", 0.5, 0.378, 0.928], ["Ir", "2h", 0.5, 0.3817, 0.3801], ["B", "1b", 0, 0.5, 0.8179], ["B", "2g", 0, 0.2337, 0.9678], ["B", "2g", 0, 0.2487, 0.3407]]}}, "values": {"formation_energy_eV_per_atom": -0.498, "energy_above_hull_meV_per_atom": 3, "cohesive_energy_eV_per_atom": 5.93, "band_gap_eV": 0.0, "states_at_fermi_level_per_eV_per_atom": 0.25, "unenhanced_sommerfeld_coefficient_mJ_per_K2_per_mol_of_atoms": 0.58, "density_g_per_cm3": 13.47, "volume_Å3_per_atom": 12.97, "magnetic_order": "none", "formation_energy_with_spin_orbit_eV_per_atom": -0.478, "band_gap_with_spin_orbit_eV": 0.0, "states_at_fermi_level_with_spin_orbit_per_eV_per_atom": 0.26, "dimensions_of_bonding": 3, "is_polar": true, "nearest_neighbours_Å": {"Ir–B": 2.12, "Mg–Mg": 2.65, "Mg–Ir": 2.66}, "neighbours": {"Mg1 and Mg2": "4 Mg at 2.65 to 3.00 Å, 8 Ir at 2.66 to 2.94 Å and 2 B at 2.67 to 2.84 Å", "Mg3": "8 Ir (4 at 2.68 and 4 at 2.69 Å) and 4 Mg (2 at 2.91, 1 at 2.94 and 1 at 3.00 Å)", "Mg4": "8 Ir (4 at 2.77 and 4 at 2.80 Å), 1 B at 2.85 Å and 2 Mg at 2.91 Å [2 more B at 3.29 Å]", "Mg5": "10 Ir at 2.71 to 2.93 Å, 3 B (2 at 2.73 and 1 at 2.84 Å) and 2 Mg at 2.91 Å", "Ir1 and Ir6": "2 B at 2.12 to 2.15 Å (85 to 87° apart), 6 Ir at 2.63 to 2.92 Å and 4 Mg at 2.72 to 2.89 Å", "Ir2 and Ir3": "2 B at 2.14 to 2.18 Å (84 to 86° apart), 6 Mg at 2.66 to 2.73 Å and 5 Ir at 2.78 to 3.01 Å", "Ir4 and Ir5": "4 B at 2.20 to 2.26 Å, 6 Ir at 2.78 to 2.92 Å and 4 Mg at 2.80 to 2.94 Å", "B1": "6 Ir (2 at 2.12 and 4 at 2.21 Å) and 3 Mg (2 at 2.73 and 1 at 2.85 Å)", "B2 and B3": "6 Ir at 2.14 to 2.26 Å and 2 Mg at 2.67 to 2.84 Å"}, "lowest_mixture_of_other_formulas": [{"formula": "Mg6Ir11B6", "space_group": "Pmmm", "share_of_atoms": 0.799, "formation_energy_eV_per_atom": -0.522, "structure_is_by_analogy": true}, {"formula": "MgIr3", "space_group": "Imm2", "share_of_atoms": 0.107, "formation_energy_eV_per_atom": -0.28, "structure_is_by_analogy": true}, {"formula": "Mg2Ir2B", "space_group": "Immm", "share_of_atoms": 0.094, "formation_energy_eV_per_atom": -0.568, "structure_is_by_analogy": true}], "energy_above_that_mixture_meV_per_atom": 3}, "notes_on_the_results": {"notes": ["The relaxed crystal is itself among the listed phases, one built by analogy with a form of Ir₁₁Zn₆B₅.", "No lower state came from starting with parallel or opposed spins."]}, "run_times": {"relaxation_and_ground_state": ["The learned potential PET-MAD, first guess at the structure, which DFT may not use (22 atoms): 13 s on 4 vCPUs (AMD EPYC).", "Our DFT code, r²SCAN single point, 4 runs (22 atoms): from 42 s (108 k-points, light settings) to 58 s (120 k-points, light settings) on 4 vCPUs (Intel Xeon), summing to 3.5 min.", "Our DFT code, r²SCAN single point, 9 runs: from 21 s (22 atoms, 108 k-points, spin-polarised, light settings) to 62 s (44 atoms, 54 k-points, spin-polarised, light settings) on 16 vCPUs (Intel Xeon), summing to 5.9 min.", "Our DFT code, r²SCAN relaxation, 2 runs (22 atoms): 39 s (162 k-points, 6 steps) and 61 s (288 k-points, 5 steps) on 16 vCPUs (Intel Xeon).", "Our DFT code, r²SCAN single point with band energies (22 atoms, 168 k-points, bands at 174 k-points): 39 s on 16 vCPUs (Intel Xeon).", "Our DFT code, r²SCAN single point with density of states (22 atoms, 72 k-points, 576-point k-mesh for the density of states): 36 s on 16 vCPUs (Intel Xeon).", "Our DFT code, r²SCAN+SOC single point with density of states (22 atoms, 72 k-points, 576-point k-mesh for the density of states): 4.1 min on 16 vCPUs (Intel Xeon).", "Together these used 3.7 vCPU-hours."]}}